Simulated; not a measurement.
{"formula": "HfTi2Ni4Sb4", "space_group": "I-42m", "property": "Seebeck coefficient against doping and temperature", "of": {"carriers": "holes"}, "method": {"name": "Boltzmann equation at a constant relaxation time, on r²SCAN's bands with spin–orbit coupling", "program": "The DFT code and BoltzTraP2 26.3.1", "known_error": "In our tests on 18 doped crystals with gaps under 1 eV in r²SCAN, it missed 76 measured coefficients by 24 μV/K in the median, and nine in ten by under 100."}, "notes": ["BoltzTraP2 interpolated the bands from 244 k-points that symmetry leaves distinct, and misses further points near the edges by about 1 meV.", "In an intermetallic compound of a transition metal, HSE06 can make the gap far too wide.", "Each mass is that of one parabolic band with as many holes and the same conductivity or Seebeck coefficient. Those are of the holes alone, and count the undoped crystal's own among them.", "The values without an axis are for grains of all orientations side by side.", "While one sign of carrier conducts, the coefficient depends on how the relaxation time changes with energy, and not on its length. The second set of values has scattering in proportion to the density of states, which in doped crystals missed measurements by more, nearly always falling short, and sometimes had the wrong sign.", "Doping only moves the Fermi level in the static crystal's bands, which is crude at 10²¹ per cm³. Phonon drag and polarons are left out, and whether the crystal can be so doped or so heated isn't calculated."], "caution": "Some of these results are doubtful; see the notes after them.", "structure": {"cell": {"a": 5.94, "c": 11.722}, "sites": [["Hf", "2a", 0, 0, 0], ["Ti", "4d", 0, 0.5, 0.25], ["Ni", "8i", 0.2403, 0.2403, 0.1323], ["Sb", "4c", 0, 0.5, 0], ["Sb", "4e", 0, 0, 0.263]], "relaxed_in": "r²SCAN", "starting_structure": "a calculated one from the Open Quantum Materials Database"}, "values": {"net_doping_per_cm3": [1e+18, 1e+19, 1e+20, 1e+21], "seebeck_coefficient_microvolt_per_K": {"300 K": [699, 501, 306, 128], "600 K": [662, 581, 384, 192], "900 K": [-63, 277, 416, 227]}, "seebeck_coefficient_with_scattering_by_density_of_states_microvolt_per_K": {"300 K": [620, 423, 235, 80], "600 K": [391, 520, 328, 143], "900 K": [-339, -78, 358, 188]}, "seebeck_coefficient_by_axis_microvolt_per_K": {"a": {"300 K": [700, 502, 307, 126], "600 K": [704, 580, 383, 190], "900 K": [50, 359, 418, 227]}, "c": {"300 K": [696, 498, 304, 133], "600 K": [578, 583, 388, 196], "900 K": [-206, 139, 412, 227]}}, "conductivity_over_relaxation_time_1e18_per_ohm_m_s": {"300 K": [0.022, 0.22, 2.1, 20], "600 K": [0.019, 0.17, 1.7, 16], "900 K": [0.21, 0.23, 1.4, 13]}, "conductivity_over_relaxation_time_by_axis_1e18_per_ohm_m_s": {"a": {"300 K": [0.023, 0.23, 2.2, 21], "600 K": [0.02, 0.18, 1.8, 16], "900 K": [0.17, 0.22, 1.4, 13]}, "c": {"300 K": [0.02, 0.2, 2.0, 18], "600 K": [0.019, 0.16, 1.6, 15], "900 K": [0.27, 0.26, 1.3, 12]}}, "undoped_seebeck_coefficient_microvolt_per_K": {"600 K": -69, "900 K": -107}, "undoped_seebeck_coefficient_with_scattering_by_density_of_states_microvolt_per_K": {"600 K": -477, "900 K": -358}, "undoped_seebeck_coefficient_by_axis_microvolt_per_K": {"a": {"600 K": 139, "900 K": 4}, "c": {"600 K": -307, "900 K": -241}}, "undoped_conductivity_over_relaxation_time_1e18_per_ohm_m_s": {"600 K": 0.0097, "900 K": 0.21}, "undoped_conductivity_over_relaxation_time_by_axis_1e18_per_ohm_m_s": {"a": {"600 K": 0.0078, "900 K": 0.17}, "c": {"600 K": 0.014, "900 K": 0.28}}, "undoped_carriers_of_each_sign_per_cm3": {"600 K": 2.4e+17, "900 K": 5.9e+18}, "fermi_level_below_the_valence_band_top_eV": {"300 K": [-0.14, -0.08, -0.02, 0.07], "600 K": [-0.34, -0.23, -0.11, 0.03], "900 K": [-0.43, -0.38, -0.22, -0.03]}, "conductivity_mass_in_electron_masses": {"300 K": [1.3, 1.3, 1.3, 1.4], "600 K": [1.6, 1.6, 1.7, 1.8], "900 K": [2.1, 2.1, 2.1, 2.2]}, "seebeck_mass_in_electron_masses": {"300 K": [4.9, 4.9, 5.0, 4.9], "600 K": [4.6, 4.6, 4.6, 4.5], "900 K": [4.2, 4.2, 4.2, 4.0]}, "highest_power_factor_over_relaxation_time_1e10_W_per_m_K2_s": {"300 K": 34, "600 K": 58, "900 K": 65}, "doping_at_that_power_factor_per_cm3": {"300 K": 7e+20, "600 K": 1e+21, "900 K": 1e+21}, "seebeck_coefficient_at_that_power_factor_microvolt_per_K": {"300 K": 155, "600 K": 192, "900 K": 227}, "gap_of_these_bands_eV": 0.77}, "ground_state": {"method": "r²SCAN", "program": "dft", "energy_above_hull_meV_per_atom": 6, "magnetic_order": "none"}, "notes_on_the_results": {"notes": ["The undoped crystal's own electrons and holes change the coefficient by 10 μV/K or more up to 10¹⁸ per cm³ at 600 K and up to 10¹⁹ at 900 K, and the second set's often at heavier doping and lower temperature too. Those values, of which some even have their sign reversed, hang on the gap, and on giving electrons and holes the same relaxation time. HSE06 gives these bands a gap of 0.88 eV.", "The bands have a gap of 0.77 eV, against a gap of 0.80 eV without spin–orbit coupling.", "Within 0.3 eV of their top, the valence bands have maxima at Γ (one valley, shared by 2 bands), at the zone-boundary point k = (0.5, 0.5, 0) (one valley, 0.03 eV lower), at Γ (one valley, 0.06 eV lower) and at the zone-boundary point k = (0.5, 0.5, 0) (2 valleys, 0.15 eV lower). Here k is in the reciprocal axes of the conventional cell. Valleys with a barrier of under 15 meV between them count as one.", "The undoped values hang on the gap, and the coefficient above all on the assumption that electrons and holes have the same relaxation time. At 300 K the gap is too wide for the sums to give them.", "The highest power factor is sought among the dopings of 10¹⁷ to 10²¹ per cm³ that give the coefficient the carriers' own sign, and leave the Fermi level within 0.5 eV of the gap. At 600 and 900 K it is still rising at one of those limits.", "The remaining notes are on the crystal's structure and ground state.", "Without spin–orbit coupling, a narrow gap in r²SCAN of a compound of Sb, Te, Hg or Tl can be too wide as well as too narrow."]}, "run_times": {"this_property": ["r²SCAN+SOC single point with band energies, 3 runs (11 atoms, 5×5×5 k-mesh): from 40 s (bands at 27 k-points) to 1.7 min (bands at 132 k-points) on 16 vCPUs, summing to 3.1 min.", "BoltzTraP2, band interpolation and Boltzmann transport (11 atoms, 32 bands, 244 irreducible k-points): 11 s on 4 vCPUs (AMD EPYC).", "BoltzTraP2, band interpolation and search for valleys (11 atoms, 32 bands, 244 irreducible k-points): 3 s on 4 vCPUs (AMD EPYC).", "Together these used 50 vCPU-minutes."]}}